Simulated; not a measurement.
{"formula": "PdIrF6", "space_group": "R-3", "property": "phonon spectrum", "method": {"name": "harmonic phonons by finite displacements in r²SCAN", "program": "The DFT code for the forces and phonopy 4.13 for the interpolation, with our own scripts for the force constants and sums", "known_error": "In our tests of r²SCAN on magnetic insulators, mostly with a U, the highest optical frequency at Γ, without any longitudinal shift, was typically 1% from the measured one and at worst 35% (17 crystals), and the entropy, which lacks the spins' part, up to 22% too low (4)."}, "notes": ["The force constants are from frozen waves at 8 distinct wavevectors, on a superlattice that is at least 10 Å across. One further wave was calculated apart, and the interpolation doesn't use it.", "Its magnetic state has less symmetry than its space group, as has any distortion that comes with it, which can split modes, and where it makes two kinds of one named point, the softer is listed.", "The LO–TO splitting is from Born charges and ε∞ found by perturbation theory with PBEsol+U, on the crystal as relaxed in PBEsol+U, with a U of 2.5 eV on Ir and 3.5 eV on Pd, so the longitudinal modes and the highest frequency are less sure than the rest.", "The optical frequencies at Γ are without the shift of the longitudinal modes.", "The sums over the modes are given whether or not the crystal survives to each temperature, and leave out anharmonicity, thermal expansion and the spins' part.", "An instability between the calculated wavevectors could be missed, as could a weak one to a uniform strain.", "The Debye temperature is that of a Debye spectrum with the same mean frequency, and can lie far from the usual one, which rests on the sound waves.", "Wavevectors q are in the reciprocal axes of the conventional cell.", "The values leave out spin–orbit coupling.", "The remaining notes are on the crystal's structure and ground state.", "The ground state's two gaps alone don't show whether spin–orbit coupling has inverted the bands.", "The magnetic orders were compared without spin–orbit coupling, which is strong on Ir, and can change which is lowest.", "r²SCAN can choose the wrong magnetic order, or give one to a crystal that really has none."], "caution": "Some of these results are doubtful; see the notes after them.", "values": {"has_imaginary_modes": false, "highest_frequency_cm-1": 621, "optical_frequencies_at_gamma_cm-1": [121, 133, 157, 163, 171, 194, 201, 205, 238, 251, 262, 274, 348, 356, 361, 410, 533, 540, 551, 560, 582], "highest_longitudinal_frequency_at_gamma_cm-1": 621, "frequencies_at_zone_boundary_cm-1": {"q = (0, 1/2, 1)": [57, 61, 79, 82, 113, 145, 150, 160, 164, 218, 229, 236, 259, 259, 279, 344, 361, 367, 396, 544, 545, 555, 574, 575], "q = (1/2, 0, 1/2)": [62, 83, 85, 91, 99, 101, 130, 155, 188, 200, 223, 244, 270, 298, 312, 318, 327, 345, 412, 539, 543, 554, 589, 590], "q = (0, 0, 3/2)": [73, 80, 83, 89, 108, 118, 140, 151, 179, 206, 210, 242, 289, 292, 305, 327, 329, 332, 409, 537, 541, 551, 586, 599]}, "dispersion_cm-1": {"(ζ, 0, 0)": {"ζ = 0": [0, 0, 0, 121, 133, 163, 166, 173, 194, 201, 206, 238, 251, 262, 274, 348, 358, 363, 410, 533, 545, 559, 582, 606], "ζ = 3/8*": [44, 62, 87, 98, 109, 123, 148, 152, 187, 207, 223, 243, 253, 282, 305, 323, 339, 354, 419, 538, 545, 560, 583, 586], "ζ = 3/4*": [45, 83, 95, 101, 109, 125, 139, 153, 176, 208, 222, 248, 267, 289, 302, 328, 338, 354, 427, 537, 544, 559, 583, 585], "ζ = 9/8*": [51, 52, 78, 95, 111, 142, 147, 156, 177, 208, 213, 242, 266, 275, 304, 329, 341, 350, 416, 532, 540, 556, 582, 603], "ζ = 3/2": [58, 61, 80, 88, 115, 144, 154, 154, 161, 221, 224, 235, 255, 262, 280, 345, 354, 370, 468, 541, 545, 560, 571, 574]}, "(ζ, ζ, 0)": {"ζ = 0": [0, 0, 0, 121, 133, 161, 166, 176, 194, 201, 205, 238, 251, 262, 274, 348, 357, 365, 410, 533, 541, 557, 582, 611], "ζ = 1/6": [27, 58, 66, 110, 114, 136, 157, 159, 183, 205, 222, 239, 252, 283, 291, 332, 341, 360, 425, 538, 544, 554, 584, 589], "ζ = 1/4*": [12, 82, 92, 97, 100, 120, 143, 150, 184, 212, 226, 244, 245, 291, 302, 319, 335, 358, 429, 539, 542, 554, 583, 586], "ζ = 1/3*": [46, 76, 79, 103, 107, 121, 137, 147, 181, 220, 227, 240, 250, 278, 292, 328, 347, 359, 447, 536, 545, 556, 574, 583], "ζ = 1/2": [61, 62, 80, 88, 109, 147, 152, 158, 164, 219, 223, 235, 256, 257, 279, 344, 357, 372, 476, 533, 549, 557, 567, 576]}, "(0, 0, ζ)": {"ζ = 0": [0, 0, 0, 121, 133, 158, 166, 182, 194, 201, 205, 239, 251, 262, 274, 353, 356, 361, 410, 533, 542, 554, 582, 619], "ζ = 3/8*": [21, 23, 28, 116, 128, 158, 163, 175, 193, 203, 206, 240, 256, 266, 277, 350, 354, 357, 410, 534, 541, 553, 582, 617], "ζ = 3/4*": [42, 45, 57, 105, 118, 153, 156, 158, 187, 205, 208, 241, 269, 277, 285, 342, 346, 348, 409, 537, 540, 553, 583, 610], "ζ = 9/8*": [63, 64, 83, 93, 103, 138, 144, 153, 181, 206, 209, 241, 282, 288, 297, 333, 335, 338, 409, 538, 539, 552, 585, 603], "ζ = 3/2": [73, 80, 83, 89, 108, 118, 140, 151, 179, 206, 210, 242, 289, 292, 305, 327, 329, 332, 409, 537, 541, 551, 586, 599]}}, "density_of_states": {"bin_width_cm-1": 40, "percent_of_modes": [1, 8, 11, 12, 5, 10, 9, 6, 11, 1, 3, 1, 0, 11, 10, 0]}, "mean_frequency_cm-1": 282, "mean_frequency_by_element_cm-1": {"Pd": 156, "Ir": 192, "F": 319}, "debye_temperature_of_the_mean_frequency_K": 542, "widest_gap_cm-1": 52, "branch_groups": [{"branches": 18, "range_cm-1": [0, 372], "kinetic_energy_percent": {"F": 70, "Pd": 17, "Ir": 14}}, {"branches": 1, "range_cm-1": [396, 476], "kinetic_energy_percent": {"F": 98}}, {"branches": 5, "range_cm-1": [528, 621], "kinetic_energy_percent": {"F": 90}}], "zero_point_energy_meV_per_atom": 52.5, "vibrational_free_energy_meV_per_atom": {"50 K": 52, "100 K": 49, "200 K": 36, "298 K": 14, "600 K": -92, "1000 K": -290}, "vibrational_entropy_J_per_K_mol_atoms": {"50 K": 2.7, "100 K": 7.9, "200 K": 17.6, "298 K": 25.3, "600 K": 41.0, "1000 K": 53.4}, "isochoric_heat_capacity_J_per_K_mol_atoms": {"50 K": 4.7, "100 K": 10.6, "200 K": 17.6, "298 K": 20.8, "600 K": 23.7, "1000 K": 24.5}, "isochoric_specific_heat_at_298_K_J_per_g_K": 0.403, "mean_on_site_force_constant_N_per_m": {"Pd": 200, "Ir": 784, "F": 145}, "rms_displacement_along_one_axis_at_298_K_Å": null, "rms_displacement_along_one_axis_at_0_K_Å": null, "rms_displacement_by_axis_at_298_K_Å": null}, "structure": {"cell": {"a": 5.049, "c": 14.316}, "sites": [["Pd", "3a", 0, 0, 0], ["Ir", "3b", 0, 0, 0.5], ["F", "18f", -0.0168, 0.3441, 0.9128]], "relaxed_in": "r²SCAN", "starting_structure": "a calculated one from the Open Quantum Materials Database"}, "ground_state": {"method": "r²SCAN", "program": "dft", "energy_above_hull_meV_per_atom": 0, "magnetic_order": "antiferromagnetic", "kind_of_order_is_decided_in_this_method": false}, "notes_on_the_results": {"notes": ["No mode is imaginary at the wavevectors that were calculated. Between them the interpolation dips to 26i cm⁻¹ in a few modes, which is probably its own error. Calculated directly at q = (1/6, 1/6, 0), where it gave 24i, the lowest mode is 27 cm⁻¹. At its other dips, calculated directly, the lowest mode is 28 cm⁻¹ at q = (1/6, 0, 2/3).", "The zone's boundary is listed only where a wave doubles the cell. The softest mode there has 51% of its kinetic energy on Ir, 28% on Pd and 21% on F.", "The displacements are unsettled and may be far off, and the sums at 50 to 200 K are less sure than the rest, since they rest on the longest waves, which the interpolation makes too soft.", "The forces are those of its calculated antiferromagnetic order at 0 K.", "The dispersion's lines are in the reciprocal axes of the conventional cell, and run from Γ up to the wave that doubles the primitive cell. A point with * is interpolated, which is least sure for the lowest branches, and can make a real mode imaginary. At ζ = 0 the longitudinal modes have their shift for that direction. The moments make some equivalent directions unlike. Each line is only one of those, and its indices don't say which. Here the interpolation may well make the lowest modes too soft.", "The remaining notes are on the crystal's structure and ground state.", "The magnetic order is undecided, since a last start reached a state below the one that is given, and no other orders were tried there.", "Relaxed from the opposed order's symmetrised structure, with the net moment held at 3 μB in the primitive cell, the crystal reaches a state with parallel spins that lies 5.0 meV per Pd or Ir atom below the state that is given, with a gap of about 0.5 eV.", "In its magnetic order, a distortion strains the crystal by up to 0.7% and shifts atoms by up to 0.02 Å, which is averaged out in the structure that is given.", "Without a U, the gap in r²SCAN of a compound with moments on an open d shell can be several times too narrow."]}, "run_times": {"this_property": ["r²SCAN single point, 126 runs (spin-polarised): from 28 s (16 atoms, 256 k-points) to 2.0 min (16 atoms, 360 k-points) on 16 vCPUs, summing to 2.4 h.", "r²SCAN single point, 24 runs (96 atoms, 60 k-points, spin-polarised): 3.3 to 5.7 min each on 32 vCPUs (AMD EPYC), summing to 93 min.", "PBEsol+U single point, 4 runs (16 atoms, spin-polarised): from 7 s (24 k-points, light settings) to 14 s (48 k-points) on 4 vCPUs, summing to 45 s.", "PBEsol+U single point, 2 runs (16 atoms, 192 k-points, spin-polarised): 17 to 18 s each on 16 vCPUs (AMD EPYC).", "PBEsol+U search for the lowest filling of the orbitals, 2 runs (16 atoms, 12 k-points, spin-polarised, light settings): 6 to 43 s each on 4 vCPUs (Intel Xeon).", "PBEsol+U relaxation (16 atoms, 80 k-points, spin-polarised, 7 steps): 26 s on 16 vCPUs (AMD EPYC).", "PBEsol+U single point with band energies, 3 runs (16 atoms, 192 k-points, spin-polarised): from 16 s (bands at 30 k-points) to 34 s (bands at 304 k-points) on 16 vCPUs (AMD EPYC), summing to 70 s.", "PBEsol+U DFPT permittivity and Born charges with their ground state (16 atoms, 108 k-points, further k-points of its own for the field's response, spin-polarised): 49 s on 16 vCPUs (AMD EPYC).", "phonopy, phonon spectrum and thermal properties from given force constants (8 atoms): 4 s on 4 vCPUs (AMD EPYC).", "phonopy, phonon density of states from given force constants (8 atoms): 3 s on 4 vCPUs (Intel Xeon).", "phonopy, phonon dispersion from given force constants (8 atoms): 1 s on 4 vCPUs (Intel Xeon).", "Together these used 90 vCPU-hours."]}}